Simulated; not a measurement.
{"formula": "Ti6Sn2Si", "space_group": "P-62m", "property": "Bader charges", "method": {"name": "r²SCAN, with Bader's analysis of the density", "program": "our DFT code", "known_error": "In our tests on over 100 crystals, our DFT code's and VASP's mean charges of an element differed by 0.01 e in the median, and by about 0.3 e at most, in perchlorates, where our DFT code's match a calculation with all the electrons."}, "notes": ["A Bader charge is not an oxidation state: in a salt it's usually smaller, and in an alloy it also counts how the atoms share the space.", "Our own script averages the atoms' charges, and gives any maximum of the density on a bond between two like atoms of a non-metal or metalloid to those atoms.", "Electrons between the atoms, as in an electride, count as an atom's unless the density has a maximum there.", "The values leave out spin–orbit coupling."], "values": {"mean_charges_e": {"Ti": 1.01, "Sn": -1.79, "Si": -2.5}, "mean_basin_volumes_Å3": {"Ti": 12.9, "Sn": 29.8, "Si": 23.9}}, "structure": {"cell": {"a": 7.176, "c": 3.608}, "sites": [["Ti", "3f", 0.2395, 0, 0], ["Ti", "3g", 0.6195, 0, 0.5], ["Sn", "2c", "1/3", "2/3", 0], ["Si", "1b", 0, 0, 0.5]], "relaxed_in": "r²SCAN", "starting_structure": "a calculated one from the Open Quantum Materials Database"}, "ground_state": {"method": "r²SCAN", "program": "our DFT code", "energy_above_hull_meV_per_atom": 7, "magnetic_order": "none"}, "run_times": {"this_property": ["Our DFT code, r²SCAN single point with Bader charges (9 atoms, 686 k-points): 35 s on 4 vCPUs (AMD EPYC)."]}}